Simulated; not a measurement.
{"formula": "YRh3P", "space_group": "I4mm", "property": "orbital make-up of the electronic states", "method": {"name": "r²SCAN, with Löwdin's projections of the states", "program": "our DFT code", "known_error": "In our tests on 61 crystals, our DFT code and VASP agreed within 0.05 eV on a centre and 1 point on a share nine times in ten, but another choice of orbitals often changes a share by 10 to 60% of itself, and typically moves a centre by 0.1 eV, or by 0.3 for an early metal's d and 0.7 for a metal's p."}, "notes": ["Our DFT code projects the states on free atoms' orbitals, made orthogonal by Löwdin's method, and our own script averages over energy, so counts and shares are approximate.", "A shell's centre is the mean energy of the middle 80% of its filled states, over all its element's atoms, and its marks are the means around their 10% and 90% points. Its count includes its share of the bonds, so a formally empty shell has one too.", "Energies are from the Fermi level, and states are counted down to −12 eV, or −17 for Y 4d and P 3p. A shell may have gaps between its marks, so its centre is a mean and needn't be a level. Weight in a distant band can pull a mark far out, and the centre too.", "Densities of states are of both spins, and are converged to about 5%, except beside narrow peaks and in dips. Those at the Fermi level are averaged over about 0.1 eV, so beside a steep edge they take in its tail.", "The rest of the states lies in shells that aren't named, such as most elements' outer s, or in no orbital, as between the atoms. Most metals' empty p shells aren't projected on, so their neighbours' counts and shares take in part of that weight.", "The d shell of Y is wide enough to take in part of the neighbours' states, so its weight in the filled states and at the Fermi level can be too high."], "structure": {"cell": {"a": 3.968, "c": 10.38}, "sites": [["Y", "2a", 0, 0, 0], ["Rh", "2a", 0, 0, 0.4207], ["Rh", "4b", 0, 0.5, 0.2437], ["P", "2a", 0, 0, 0.6319]], "relaxed_in": "r²SCAN", "starting_structure": "a calculated one from the Alexandria database"}, "values": {"filled_shells": {"Y 4d": {"electrons_per_atom": 1.9, "centre_eV": -2.59, "lower_mark_eV": -6.7, "upper_mark_eV": -0.5}, "Rh 4d": {"electrons_per_atom": 8.3, "centre_eV": -2.54, "lower_mark_eV": -4.9, "upper_mark_eV": -0.7}, "P 3p": {"electrons_per_atom": 3.3, "centre_eV": -5.17, "lower_mark_eV": -6.3, "upper_mark_eV": -1.8}}, "states_at_the_fermi_level_per_eV_per_atom": 0.42, "mean_states_per_eV_per_atom_in_ranges_from_the_fermi_level": {"−1.5 to 0 eV": 1.14, "−0.3 to 0 eV": 0.74, "0 to 0.3 eV": 0.35, "0 to 1.5 eV": 0.42}, "shares_at_the_fermi_level_percent": {"Rh 4d": 65, "P 3p": 10, "Y 4d": 9, "the rest": 16}, "states_at_the_fermi_level_per_eV_per_atom_of_its_element": {"Y 4d": 0.18, "Rh 4d": 0.45, "P 3p": 0.21}}, "ground_state": {"method": "r²SCAN", "program": "our DFT code", "energy_above_hull_meV_per_atom": 15, "magnetic_order": "none"}, "notes_on_the_results": {"notes": ["Within 1.5 eV of the Fermi level the density of states, per eV and atom and averaged over about 0.1 eV, is highest (2.00) at −1.05 eV. It stays above half of that from −1.33 to −0.53 eV. Within 1.5 eV of the Fermi level it is lowest (0.34) at +0.15 eV."]}, "run_times": {"this_property": ["Our DFT code, r²SCAN single point with density of states (5 atoms, 10×10×10 k-mesh, 18×18×18 k-mesh for the density of states): 89 s on 4 vCPUs (AMD EPYC)."]}}